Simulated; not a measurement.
{"film": "amorphous Ga–Zn oxide (Ga:Zn = 1:5)", "defect": "an oxygen vacancy", "method": "Plane-wave PAW DFT in VASP 6.6.1, with the potentials In_d, Ga_d_GW, Zn, O and H, at 450 eV, in a periodic amorphous cell of about 72 metal atoms, made self-consistent at the one k-point (¼, ¼, ¼). Each run begins with a rough one in PBEsol, which in a charged cell gives a BRMIX warning, as it starts from neutral atoms. Every run is a single point at a structure that r²SCAN relaxed in our DFT code, in a cell that a learned potential had quenched. A defect's structure is a minimum from a search about one site. It needn't be the lowest there, nor its charge the stable one. The cell has one defect for about 100 O, and a uniform background cancels any charge. Its O are matched to the perfect film's by the least movement, which also names any vacant site, and a distance from the defect is from the nearest of that site and its H. r²SCAN and LAK are meta-GGAs, and HSE06 is a screened hybrid. A hyperfine coupling, as ESR or ENDOR sees it, is between the cell's one unpaired electron and a nucleus, with the atoms at rest, scalar relativity and no spin–orbit coupling. It has an isotropic (Fermi contact) part and a dipolar one, and its principal values include both. The core's polarisation is included for O, and left out for the metals. The nuclear g-factors are 5.586 for ¹H, −0.758 for ¹⁷O, 1.231 for ¹¹⁵In, 1.344 for ⁶⁹Ga and 0.350 for ⁶⁷Zn, from PySCF's table. An atom's spin is that within its own sphere, so the atoms' spins add up to less than one, and H's small sphere holds only about 37% of a neutral H atom's. The spread is the share of the atoms over which the spin lies, by the participation ratio of their spins' sizes. The pattern's standard deviation is that in field of all the ESR lines together, resolved splittings included, from the couplings of all the cell's In, Ga and H, taken as those isotopes, over all directions, at a g of 2 and in a much greater field. It isn't one line's width, and where one nucleus gives most of it, ESR may see separate lines. In, Ga and Zn count as bonded to O within 2.65, 2.35 and 2.5 Å, and to H within 2.45, 2.2 and 2.25, and H to O within 1.3.", "film's_making": "The film is modelled by 7 cubic, periodic and stoichiometric cells of 150 atoms, with no surface and no hydrogen of their own. A learned potential cooled each from a melt, at 30 K/ps from 1,900 to 700 K, at no pressure. Most compositions were cooled more slowly, but those like this one then tend to crystallise. 1 more of this film's cells was dropped for beginning to crystallise. r²SCAN relaxed the cells to zero pressure, though a cube keeps a shear stress of about 1 GPa, and aged them: it put a vacancy (neutral, and +2) or a proton at each O, or a hydride beside each metal atom, relaxed, undid that and relaxed again, and kept any form that was over 0.04 eV lower with no O–O or metal–metal bond. A wider search can still find lower ones. A sputtered or ALD film isn't made so, and its structure may differ.", "known_errors": "Such a form is almost never the stable one, and many sites have none. Of about 2,100, 99% lay over the mean of the two neighbouring charges in HSE06, and a neutral H atom by 1.7 to 3.2 eV. In eight small radicals in r²SCAN, each element's largest principal values were on average within 3% of those of PySCF with all electrons. In another, whose spin lies in a p orbital of O, r²SCAN's isotropic part there was 50% too large, and HSE06's 4%. At a Zn with spin in its d shell, the core's term that is left out can exceed the isotropic coupling. In six defects' cells in r²SCAN, four k-points moved the largest isotropic coupling by at most 3%, though in three the gap closed, so a larger cell, which wasn't tried, might not hold the electron so. LAK's and HSE06's values are at r²SCAN's structure, and would differ at their own. No second code has repeated a film.", "lab_check": "Against the largest principal values at ten nuclei, of interstitial Zn in ZnSe, H in CaF₂, muonium in MgO and the radicals ZnH, GaO and InO, HSE06's median miss was 5%, with eight within 30%, which passes our bars of 15% and three quarters. r²SCAN's was 5%, and LAK's 6%. But the only Ga and In among them, in GaO and InO, were 46 and 68% too small in HSE06, 30 and 44% in r²SCAN, and 10 and 12% in LAK. We found no measured coupling of a vacancy, or in a film.", "series": "Hyperfine couplings: oxygen vacancies in amorphous Ga–Zn oxide (Ga:Zn = 1:5)", "cell": {"name": "cell 2, site 83, from a later search", "atoms_with_no_defect": "Ga12 Zn60 O78", "side_Å": 12.43, "film's_density_g/cm³": 5.27}, "charge": "+1", "metals_about_the_vacant_site_in_the_perfect_film": "GaZn2", "atoms_within_4_Å_of_the_defect_or_described_below,_by_their_numbers_in_this_cell,_xyz_in_Å": "the vacant site: 0.00 0.00 0.00; Ga 3: 0.70 0.43 -1.65; Zn 32: -0.77 -1.79 -0.14; O 90: 0.89 2.20 -1.01; Zn 28: 0.86 -0.03 2.52; O 99: 1.97 -1.13 1.56; Zn 48: 2.22 -1.66 -0.28; Zn 37: 1.61 2.21 0.73; O 73: 2.43 -0.17 -1.53; O 80: 0.75 -2.90 -0.58; O 140: -1.58 2.08 1.59; O 116: -2.23 -1.68 -1.43; O 115: -1.34 -2.37 1.70; O 95: 0.16 0.41 -3.42; O 87: 1.83 1.72 2.51; O 121: -0.70 0.01 3.56; Ga 9: -3.26 1.57 0.98; Zn 52: -2.23 -1.11 2.88; O 92: -3.56 -0.26 1.37; Zn 67: 3.09 -0.89 -3.22", "electrons": "one more than O²⁻, OH⁻, H⁻ and H₂ need", "spin's_spread": {"r²SCAN": 0.044, "LAK": 0.045, "HSE06": 0.037}, "atom_with_the_most_spin_in_its_sphere": {"r²SCAN": "Ga 3", "LAK": "Ga 3", "HSE06": "Ga 3"}, "nuclei,_which_are_any_H_and_the_atoms_with_the_most_spin_or_contact_density": [{"nucleus": "⁶⁹Ga of atom 3", "neighbours": "O at 1.84, 1.85 and 1.89 Å; nearest metal Zn at 2.93 Å", "from_the_defect_Å": 1.84, "in_the_perfect_film": "O at 1.83, 1.84, 1.84 and 1.89 Å; nearest metal Zn at 2.96 Å", "moved_from_there_Å": 0.12, "spin_in_s,_p_and_d": {"r²SCAN": "0.095 0.098 0.007", "LAK": "0.097 0.096 0.006", "HSE06": "0.100 0.103 0.010"}, "isotropic_coupling_MHz": {"r²SCAN": 1835, "LAK": 1892, "HSE06": 1903}, "principal_values_MHz": {"r²SCAN": [1769, 1771, 1965], "LAK": [1822, 1824, 2031], "HSE06": [1832, 1834, 2041]}}, {"nucleus": "¹⁷O of atom 73", "neighbours_(and_how_many_O_each_metal_has)": "Ga at 1.84 Å (3 O), Zn at 1.95 Å (4 O), Zn at 1.96 Å (4 O)", "from_the_defect_Å": 2.88, "in_the_perfect_film": "Ga at 1.84 Å (4 O), Zn at 1.90 Å (4 O), Zn at 1.98 Å (4 O)", "moved_from_there_Å": 0.32, "spin_in_s,_p_and_d": {"r²SCAN": "0.005 0.067 0.000", "LAK": "0.005 0.067 0.000", "HSE06": "0.005 0.067 0.000"}, "isotropic_coupling_MHz": {"r²SCAN": -41.2, "LAK": -43.6, "HSE06": -40.9}, "principal_values_MHz": {"r²SCAN": [-27.7, -28.0, -68.0], "LAK": [-31.0, -31.1, -68.5], "HSE06": [-26.7, -27.3, -68.5]}}, {"nucleus": "⁶⁷Zn of atom 32", "neighbours": "O at 1.94, 1.95 and 2.01 Å; nearest metal Zn at 2.97 Å", "from_the_defect_Å": 1.95, "in_the_perfect_film": "O at 1.93, 1.97, 1.99 and 2.04 Å; nearest metal Ga at 2.97 Å", "moved_from_there_Å": 0.1, "spin_in_s,_p_and_d": {"r²SCAN": "0.014 0.024 0.014", "LAK": "0.012 0.024 0.015", "HSE06": "0.016 0.026 0.011"}, "isotropic_coupling_MHz": {"r²SCAN": 60.5, "LAK": 50.2, "HSE06": 65.6}, "principal_values_MHz": {"r²SCAN": [53.2, 56.5, 71.8], "LAK": [42.5, 45.6, 62.6], "HSE06": [58.5, 61.1, 77.2]}}, {"nucleus": "¹⁷O of atom 95", "neighbours_(and_how_many_O_each_metal_has)": "Ga at 1.85 Å (3 O), Ga at 1.88 Å (4 O), Zn at 1.93 Å (4 O)", "from_the_defect_Å": 3.45, "in_the_perfect_film": "Ga at 1.84 Å (4 O), Ga at 1.86 Å (4 O), Zn at 1.93 Å (4 O)", "moved_from_there_Å": 0.25, "spin_in_s,_p_and_d": {"r²SCAN": "0.004 0.045 0.000", "LAK": "0.005 0.049 0.000", "HSE06": "0.005 0.044 0.000"}, "isotropic_coupling_MHz": {"r²SCAN": -39.9, "LAK": -41.4, "HSE06": -39.3}, "principal_values_MHz": {"r²SCAN": [-30.5, -30.6, -58.8], "LAK": [-31.8, -32.0, -60.2], "HSE06": [-29.8, -30.1, -58.0]}}, {"nucleus": "⁶⁷Zn of atom 67", "neighbours": "O at 1.94, 1.95, 1.98 and 1.99 Å; nearest metal Ga at 3.03 Å", "from_the_defect_Å": 4.55, "in_the_perfect_film": "O at 1.90, 1.99, 2.00 and 2.01 Å; nearest metal Ga at 3.07 Å", "spin_in_s,_p_and_d": {"r²SCAN": "0.002 0.002 0.002", "LAK": "0.002 0.001 0.002", "HSE06": "0.002 0.002 0.001"}, "isotropic_coupling_MHz": {"r²SCAN": 8.1, "LAK": 6.9, "HSE06": 7.5}, "principal_values_MHz": {"r²SCAN": [7.2, 7.9, 9.2], "LAK": [6.0, 6.6, 8.0], "HSE06": [6.8, 7.2, 8.4]}}, {"nucleus": "⁶⁷Zn of atom 48", "neighbours": "O at 1.93, 1.95, 1.96 and 2.02 Å; nearest metal Ga at 2.93 Å", "from_the_defect_Å": 2.79, "in_the_perfect_film": "O at 1.93, 1.96, 1.98 and 2.05 Å; nearest metal Ga at 2.96 Å", "moved_from_there_Å": 0.11, "spin_in_s,_p_and_d": {"r²SCAN": "-0.003 -0.003 0.003", "LAK": "-0.003 -0.003 0.002", "HSE06": "-0.002 -0.002 0.002"}, "isotropic_coupling_MHz": {"r²SCAN": -10.6, "LAK": -10.9, "HSE06": -9.6}, "principal_values_MHz": {"r²SCAN": [-9.8, -10.7, -11.1], "LAK": [-10.1, -11.1, -11.4], "HSE06": [-8.8, -9.8, -10.1]}}], "ESR_pattern's_standard_deviation_mT": {"whole": {"r²SCAN": 73.4, "LAK": 75.7, "HSE06": 76.1}, "without_the_nucleus_that_adds_most": {"r²SCAN": 1.0, "LAK": 1.0, "HSE06": 1.0}}, "run_times": ["r²SCAN single point with spin, and hyperfine couplings, in VASP (149 atoms): 1,020 s on 16 vCPUs (Intel Xeon).", "LAK single point with spin, and hyperfine couplings, in VASP (149 atoms): 1,463 s on 16 vCPUs (AMD EPYC).", "HSE06 single point with spin, and hyperfine couplings, in VASP (149 atoms): 2,606 s on 32 vCPUs (Intel Xeon)."]}